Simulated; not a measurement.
{"formula": "CuCrO2", "space_group": "C2/m", "property": "altermagnetism and spin splitting", "method": {"name": "r²SCAN+U (U = 1 eV on Cr)", "program": "dft", "known_error": "Its classing of a given order agreed with a second analysis for all 137 antiferromagnets in our tests, so it is as sure as the calculated order and structure."}, "notes": ["These values belong to the calculated collinear order, which may well not be the real one, and another order would have others.", "In the calculated order, spins are opposed in all of the Cr–Cr pairs at 2.96 Å and in none at 2.99 Å. The real crystal's pattern can be another.", "The remaining notes are on the crystal's structure and ground state.", "In our tests on oxides, the gap in r²SCAN with a U missed measured ones by 0.5 eV on average, and was about as often too wide as too narrow.", "r²SCAN+U can choose the wrong magnetic order, or give one to a crystal that really has none."], "structure": {"cell": {"a": 5.118, "b": 2.989, "c": 5.939, "beta": 106.38}, "sites": [["Cu", "2a", 0, 0, 0], ["Cr", "2d", 0, 0.5, 0.5], ["O", "4i", 0.1065, 0, 0.3223]], "relaxed_in": "r²SCAN+U (U = 1 eV on Cr)", "starting_structure": "a calculated one from the Open Quantum Materials Database"}, "values": {"is_altermagnet": false, "largest_spin_moment_within_a_sphere_μB": 2.44}, "measured": ["Measured on CrCuO2 (R-3m): ordered moment 2.8 μB (single crystal, for Cr, 5 K, neutron diffraction).", "Measured on CuCrO2 (R-3m): ordered moment 2.8 μB (for Cr, give or take 0.2, the largest moment of an elliptical helix, at 5 K, by neutron diffraction, on a single crystal)."], "ground_state": {"method": "r²SCAN+U", "program": "dft", "energy_above_hull_meV_per_atom": 0, "magnetic_order": "antiferromagnetic"}, "notes_on_the_results": {"notes": ["It isn't an altermagnet, since a translation takes one spin's atoms to the other's, which makes the two spins' bands the same at every k-point. None of the orders that were searched is one.", "The remaining notes are on the crystal's structure and ground state.", "The crystal's structure is within 0.1 Å of space group R-3m."]}}